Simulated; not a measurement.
{"formula": "CsAg2AsO4", "space_group": "I-42m", "property": "Bader charges", "method": {"name": "r²SCAN, with Bader's analysis of the density", "program": "our DFT code", "known_error": "In our tests on over 100 crystals, our DFT code's and VASP's mean charges of an element differed by 0.01 e in the median, and by about 0.3 e at most, in perchlorates, where our DFT code's match a calculation with all the electrons."}, "notes": ["A Bader charge is not an oxidation state: in a salt it's usually smaller, and in an alloy it also counts how the atoms share the space.", "Our own script averages the atoms' charges, and gives any maximum of the density on a bond between two like atoms of a non-metal or metalloid to those atoms.", "The remaining notes are on the crystal's structure and ground state.", "r²SCAN puts Cu's and Ag's filled d levels too high, so such a compound's gap is typically 0.8 to 1.5 eV too narrow, and can close."], "values": {"mean_charges_e": {"Cs": 0.84, "Ag": 0.65, "As": 2.75, "O": -1.23}, "mean_basin_volumes_Å3": {"Cs": 28.6, "Ag": 20.4, "As": 8.0, "O": 14.3}}, "structure": {"cell": {"a": 5.926, "c": 7.656}, "sites": [["Cs", "2a", 0, 0, 0], ["Ag", "4d", 0, 0.5, 0.25], ["As", "2b", 0, 0, 0.5], ["O", "8i", 0.1657, 0.1657, 0.3712]], "relaxed_in": "r²SCAN", "starting_structure": "a calculated one from the Open Quantum Materials Database"}, "ground_state": {"method": "r²SCAN", "program": "our DFT code", "energy_above_hull_meV_per_atom": 5, "magnetic_order": "none"}, "run_times": {"this_property": ["Our DFT code, r²SCAN single point with Bader charges (8 atoms, 7×7×7 k-mesh): 21 s on 4 vCPUs (Intel Xeon)."]}}